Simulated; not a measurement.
{"formula": "MnNiIrGa", "space_group": "I-4m2", "property": "relaxed structure and formation energy", "method": {"name": "r²SCAN", "program": "dft", "known_error": "On magnetic metals in our tests, it missed measured formation enthalpies by 0.08 eV per atom and volumes by 2% on average. Its competing phases and elements may have used any of our builds. Put on one zero, their energies agreed within 0.13 meV per atom in nine of ten, but about one magnetic run in fifty ended in another state."}, "notes": ["A learned potential took the relaxation's first steps, and DFT finished it. No distortion of lower symmetry was looked for, except any that an order of spins or orbitals brings, so the crystal may be unstable against one.", "The values with spin–orbit coupling rest on a further run, with no atom moved and the spins started along c. All the others leave it out.", "The hull is built from a list of measured and predicted phases of these elements, in the same method. Most of those were relaxed by a learned potential and then loosely by DFT, which in a few left the potential's cell as it was.", "In our tests the cohesive energies of 22 transition metals missed by 0.4 eV per atom on average, and a compound carries its elements' errors in proportion.", "The states at the Fermi level are averaged over about 0.1 eV.", "Our list of phases has no other structure of this formula, so none was compared.", "r²SCAN can give a metal moments that are too large, or that the real one lacks, and can choose the wrong order."], "caution": "Some of these results are doubtful; see the notes after them.", "structure": {"cell": {"a": 3.928, "c": 6.736}, "sites": [["Mn", "2a", 0, 0, 0], ["Ni", "2c", 0, 0.5, 0.25], ["Ir", "2d", 0, 0.5, 0.75], ["Ga", "2b", 0, 0, 0.5]], "relaxed_in": "r²SCAN", "before_relaxation": {"source": "a calculated one from the Alexandria database", "space_group": "F-43m", "cell": {"a": 5.981}, "sites": [["Mn", "4a", 0, 0, 0], ["Ni", "4c", 0.25, 0.25, 0.25], ["Ir", "4d", 0.75, 0.75, 0.75], ["Ga", "4b", 0.5, 0.5, 0.5]]}}, "values": {"formation_energy_eV_per_atom": -0.471, "energy_above_hull_meV_per_atom": 0, "cohesive_energy_eV_per_atom": 4.93, "band_gap_eV": 0.0, "states_at_fermi_level_per_eV_per_atom": 0.2, "unenhanced_sommerfeld_coefficient_mJ_per_K2_per_mol_of_atoms": 0.46, "density_g_per_cm3": 12.0, "volume_Å3_per_atom": 12.99, "magnetic_order": "antiferromagnetic", "kind_of_order_is_decided_in_this_method": true, "net_moment_μB_per_formula_unit": 0.0, "formation_energy_with_spin_orbit_eV_per_atom": -0.463, "band_gap_with_spin_orbit_eV": 0.0, "states_at_fermi_level_with_spin_orbit_per_eV_per_atom": 0.2, "dimensions_of_bonding": 3, "is_polar": false, "nearest_neighbours_Å": {"Mn–Ir": 2.59, "Mn–Ni": 2.59, "Ni–Ga": 2.59}, "neighbours": {"Mn": "4 Ni at 2.59 Å, 4 Ir at 2.59 Å and 4 Ga at 2.78 Å [cuboctahedron]", "Ni": "4 Mn at 2.59 Å, 4 Ga at 2.59 Å and 4 Ir at 2.78 Å [cuboctahedron]", "Ir": "4 Mn at 2.59 Å, 4 Ga at 2.59 Å and 4 Ni at 2.78 Å [cuboctahedron]", "Ga": "4 Ni at 2.59 Å, 4 Ir at 2.59 Å and 4 Mn at 2.78 Å [cuboctahedron]"}, "shortest_distances_of_other_pairs_Å": {"Mn–Mn": 3.93, "Ni–Ni": 3.93, "Ir–Ir": 3.93, "Ga–Ga": 3.93}, "lowest_mixture_of_other_formulas": [{"formula": "Mn2Ni3IrGa2", "space_group": "P-4m2", "share_of_atoms": 0.667, "formation_energy_eV_per_atom": -0.419, "structure_is_from": "OQMD"}, {"formula": "Ir2MnGa", "space_group": "Fm-3m", "share_of_atoms": 0.333, "formation_energy_eV_per_atom": -0.503, "structure_is_from": "the Materials Project"}], "energy_above_that_mixture_meV_per_atom": -24}, "notes_on_the_results": {"notes": ["The crystal's relaxation began in space group F-43m with 4 atoms in the primitive cell, and didn't keep that symmetry.", "The formation energy is relative to antiferromagnetic δ-Mn (lower in r²SCAN than its usual form), ferromagnetic fcc Ni, fcc Ir and α-Ga.", "Against the structure on which the magnetic orders were first compared, the lowest one's relaxation strains the crystal by up to 12.4%.", "Its electrons could fill whole bands, but these overlap the next by at least 1.24 eV."]}, "run_times": {"relaxation_and_ground_state": ["The learned potential PET-OMat, first guess at the structure, which DFT may not use (4 atoms): 12 s on 4 vCPUs (AMD EPYC).", "r²SCAN single point, 9 runs (spin-polarised): from 6 s (4 atoms, 6×6×6 k-mesh) to 33 s (8 atoms, 810 k-points) on 4 vCPUs (AMD EPYC), summing to 2.3 min.", "r²SCAN single point, 2 runs (16 atoms, 256 k-points, spin-polarised, light settings): 15 to 16 s each on 16 vCPUs (AMD EPYC).", "r²SCAN relaxation (4 atoms, 9×9×9 k-mesh, spin-polarised, 4 steps): 11 s on 4 vCPUs (AMD EPYC).", "r²SCAN relaxation, 6 runs (spin-polarised): from 11 s (4 atoms, 16×16×16 k-mesh, 4 steps) to 24 s (8 atoms, 384 k-points, 9 steps) on 16 vCPUs (AMD EPYC), summing to 1.7 min.", "r²SCAN single point with band energies (8 atoms, 810 k-points, bands at 205 k-points, spin-polarised): 22 s on 16 vCPUs (AMD EPYC).", "r²SCAN single point with density of states (8 atoms, 216 k-points, 1,728-point k-mesh for the density of states, spin-polarised): 14 s on 16 vCPUs (AMD EPYC).", "r²SCAN+SOC single point with density of states (8 atoms, 216 k-points, 1,728-point k-mesh for the density of states): 27 s on 16 vCPUs (AMD EPYC).", "Together these used 63 vCPU-minutes."]}}